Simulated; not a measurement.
{"formula": "LaFe2GeSi", "space_group": "I4mm", "property": "magnetic ground state among collinear orders", "method": {"name": "r²SCAN", "program": "dft", "known_error": "On metals of V to Ni other than oxides and halides in our tests, it told rightly whether a magnet has a net moment or is an antiferromagnet in 82 of 96, made strong magnets' net moments 14% too large on average, and gave moments to 13 of 22 that have no magnetic order. Its competing phases and elements may have used any of our builds. Put on one zero, their energies agreed within 0.13 meV per atom in nine of ten, but about one magnetic run in fifty ended in another state."}, "notes": ["The moments are spins alone, and a site's is that within a sphere whose radius is about 0.4 of its atom's shortest bond.", "Moments that are too large can reverse the polarisation's sign, as they do in iron.", "r²SCAN puts the magnetic metals Cr, Fe and Co too low in energy beside many of their compounds, so one that has been made can seem unstable, most of all where that element is among its competing phases.", "In our tests r²SCAN made most magnetic metals' net moments too large, a few by over half. A weak moment can be several times too large, and even a large one may not be real."], "caution": "Some of these results are doubtful; see the notes after them.", "structure": {"cell": {"a": 4.055, "c": 10.778}, "sites": [["La", "2a", 0, 0, 0], ["Fe", "4b", 0, 0.5, 0.244], ["Ge", "2a", 0, 0, 0.3791], ["Si", "2a", 0, 0, 0.6214]], "relaxed_in": "r²SCAN", "starting_structure": "a guess, made by putting other elements into a known structure and scaling its cell"}, "values": {"magnetic_order": "ferromagnetic", "kind_of_order_is_decided_in_this_method": true, "net_moment_μB_per_formula_unit": 5.26, "magnetisation_T": 0.69, "site_moments_μB": {"Fe": 2.76, "Ge": -0.07, "Si": -0.07}, "spin_polarisation_at_fermi_level_percent": -22, "list_of_orders": [{"order": "parallel spins", "energy_meV_per_magnetic_atom": 0}, {"order": "spins opposed in none of the Fe–Fe pairs at 2.87 Å and half at 5.39 Å", "energy_meV_per_magnetic_atom": 11.8}, {"order": "spins opposed in none of the Fe–Fe pairs at 2.87 Å and all at 5.39 Å", "energy_meV_per_magnetic_atom": 18.6}, {"order": "spins opposed in half of the Fe–Fe pairs at 2.87 Å and all at 5.39 Å", "energy_meV_per_magnetic_atom": 69}, {"order": "spins opposed in all of the Fe–Fe pairs at 2.87 Å and none at 5.39 Å", "energy_meV_per_magnetic_atom": 121}]}, "ground_state": {"method": "r²SCAN", "program": "dft", "energy_above_hull_meV_per_atom": 72}, "notes_on_the_results": {"notes": ["By their coarse meshes of k-points, the list's energies can be several meV off.", "The polarisation is averaged over about 0.1 eV, and is negative since it favours the minority spin.", "This is the lowest state found from ten collinear starts. The list's distances and energies, per Fe, are from rougher runs with fewer k-points, on the structure relaxed from parallel spins. With the two compared states relaxed and with the full k-points, the best other state (spins opposed in half of the pairs at 2.87 Å and none at 5.39 Å) lies 4.7 meV per Fe higher. The list leaves out further states, from +71 up.", "The best other state, which lay at +71 meV per Fe in the rougher runs, has relaxed into a structure that differs from the ground state's by a strain of up to 4.1% and shifts of up to 0.10 Å. A start with parallel spins that is relaxed from there reaches no clearly lower form."]}}